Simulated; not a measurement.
{"formula": "Sc2CoZnC", "space_group": "P4/mmm", "property": "magnetic ground state among collinear orders", "method": {"name": "r²SCAN", "program": "dft", "known_error": "On metals of V to Ni other than oxides and halides in our tests, it told rightly whether a magnet has a net moment or is an antiferromagnet in 82 of 96, made strong magnets' net moments 14% too large on average, and gave moments to 13 of 22 that have no magnetic order. Its competing phases and elements may have used any of our builds. Put on one zero, their energies agreed within 0.13 meV per atom in nine of ten, but about one magnetic run in fifty ended in another state."}, "notes": ["The moments are spins alone, and a site's is that within a sphere whose radius is about 0.4 of its atom's shortest bond.", "r²SCAN puts the magnetic metals Cr, Fe and Co too low in energy beside many of their compounds, so one that has been made can seem unstable, most of all where that element is among its competing phases.", "Plain r²SCAN's moments in the antiferromagnetic metals that we tested were about right where the measured ones are large, but 1 to 2 μB too high where those are about 2 μB or less. Plain r²SCAN also gives moments, small or large, to many metals that have no magnetic order."], "caution": "Some of these results are doubtful; see the notes after them.", "structure": {"cell": {"a": 4.57, "c": 3.601}, "sites": [["Sc", "2e", 0, 0.5, 0.5], ["Co", "1a", 0, 0, 0], ["Zn", "1c", 0.5, 0.5, 0], ["C", "1b", 0, 0, 0.5]], "relaxed_in": "r²SCAN", "starting_structure": "a calculated one from the Open Quantum Materials Database"}, "values": {"magnetic_order": "antiferromagnetic", "kind_of_order_is_decided_in_this_method": true, "net_moment_μB_per_formula_unit": 0.0, "site_moments_μB": {"Co": [1.0, -1.0]}, "list_of_orders": [{"order": "the ground state's order (spins opposed in all of the Co–Co pairs at 3.63 Å and none at 4.54 Å)", "energy_meV_per_magnetic_atom": -17.5}, {"order": "spins opposed in all of the Co–Co pairs at 3.63 Å and 1/4 at 4.54 Å", "energy_meV_per_magnetic_atom": -4.6}, {"order": "spins opposed in none of the Co–Co pairs at 3.63 Å and half at 4.54 Å", "energy_meV_per_magnetic_atom": -0.9}, {"order": "parallel spins", "energy_meV_per_magnetic_atom": 0}]}, "ground_state": {"method": "r²SCAN", "program": "dft", "energy_above_hull_meV_per_atom": 51}, "notes_on_the_results": {"notes": ["By their coarse meshes of k-points, the list's energies can be several meV off.", "Spins are opposed in all of the Co–Co pairs at 3.60 Å and in none at 4.57 Å. The spins form alternating (001) layers, 3.6 Å apart.", "This is the lowest state found from ten collinear starts. The list's distances and energies, per Co, are from rougher runs with fewer k-points, on the structure relaxed from parallel spins. With the two compared states relaxed and with the full k-points, this state lies 17.3 meV per Co below parallel spins. The list leaves out further states, from +1.5 up."]}}